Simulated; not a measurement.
{"formula": "C5H5Cs", "space_group": "Pnma", "property": "dielectric response", "method": {"name": "r²SCAN perturbation theory for the field, and r²SCAN+rVV10 finite displacements for the vibrations, at 0 K", "program": "dft", "known_error": "In our tests against measurements, in r²SCAN, electronic permittivities of main-group and closed-shell compounds were typically 4% too high (65 crystals), and static ones under 20 were 4% off (85, mostly measured at room temperature)."}, "notes": ["Harmonic stretches of bonds to H lie several per cent above the real ones.", "The indices and the reflectance, at normal incidence, hold well below the gap and above the vibrations, and the polarisability is by Clausius and Mossotti's relation. A single permittivity is a mean over directions, and the single index and the reflectance follow from the mean electronic permittivity. The principal indices are listed lowest first, and the birefringence is their spread.", "Tensors have x along a and y in the plane of a and b, and a Born tensor is that of the atom at its site's listed position, with a row for each direction of the field. An element's sites are numbered in the structure's order.", "The listed frequencies are harmonic, at Γ and transverse, with each degenerate set given once. Stability away from Γ wasn't calculated.", "The remaining notes are on the crystal's structure and ground state.", "The gap in r²SCAN+rVV10 is typically 20 to 30% too narrow, by our tests."], "values": {"static_permittivity": 4.12, "electronic_permittivity": 2.85, "ionic_permittivity": 1.27, "refractive_index": 1.69, "principal_refractive_indices": [1.668, 1.685, 1.712], "birefringence": 0.044, "reflectance_below_the_gap": 0.066, "electronic_polarisability_Å3_per_formula_unit": 12.2, "static_permittivity_tensor": [[4.28, 0, 0], [0, 4.2, 0], [0, 0, 3.87]], "electronic_permittivity_tensor": [[2.78, 0, 0], [0, 2.93, 0], [0, 0, 2.84]], "born_charges_e": [{"site": "Cs", "mean": 1.31, "tensor": [[1.72, 0, 0.01], [0, 1.17, 0], [-0.02, 0, 1.06]]}, {"site": "C1", "mean": -0.32, "tensor": [[-0.67, 0, -0.1], [0, 0.06, 0], [-0.08, 0, -0.36]]}, {"site": "C2", "mean": -0.33, "tensor": [[-0.52, -0.05, 0.27], [-0.05, -0.35, -0.12], [0.25, -0.1, -0.13]]}, {"site": "C3", "mean": -0.32, "tensor": [[-0.59, 0.07, 0.12], [0.11, -0.11, 0.13], [0.17, 0.15, -0.27]]}, {"site": "H1", "mean": 0.08, "tensor": [[0.21, 0, 0.2], [0, 0.08, 0], [0.17, 0, -0.06]]}, {"site": "H2", "mean": 0.07, "tensor": [[0.26, 0, -0.04], [0, -0.19, -0.07], [-0.07, -0.04, 0.14]]}, {"site": "H3", "mean": 0.06, "tensor": [[0.23, 0.04, -0.13], [0.02, -0.01, 0.18], [-0.13, 0.15, -0.05]]}], "infrared_active_frequencies_cm-1": [47, 79, 84, 96, 96, 141, 145, 150, 155, 187, 198, 632, 633, 634, 668, 684, 689, 712, 722, 825, 832, 838, 857, 862, 862, 1027, 1046, 1047, 1071, 1097, 1101, 1145, 1146, 1291, 1381, 1384, 1385, 1465, 1465, 1465, 3153, 3161, 3164, 3173, 3178, 3179, 3215, 3215], "permittivity_that_each_adds": [0.03, 0.02, 0.18, 0.41, 0.09, 0.0, 0.31, 0.05, 0.0, 0.0, 0.02, 0.0, 0.0, 0.0, 0.12, 0.0, 0.0, 0.0, 0.02, 0.0, 0.0, 0.0, 0.0, 0.0, 0.0, 0.01, 0.0, 0.01, 0.0, 0.0, 0.0, 0.0, 0.0, 0.0, 0.0, 0.0, 0.0, 0.0, 0.0, 0.0, 0.0, 0.0, 0.0, 0.0, 0.0, 0.0, 0.0, 0.0], "other_optical_frequencies_cm-1": [30, 31, 37, 41, 55, 61, 87, 93, 94, 94, 100, 106, 142, 143, 152, 153, 154, 165, 174, 177, 195, 199, 630, 631, 632, 633, 634, 691, 693, 703, 706, 710, 711, 714, 812, 815, 823, 832, 832, 854, 855, 856, 857, 857, 1027, 1028, 1028, 1054, 1055, 1070, 1081, 1082, 1098, 1100, 1146, 1146, 1292, 1295, 1296, 1381, 1383, 1384, 1384, 1385, 1464, 1464, 1465, 1466, 1468, 3150, 3150, 3153, 3162, 3165, 3175, 3175, 3177, 3178, 3180, 3214, 3214], "highest_polar_longitudinal_frequency_cm-1": 3215}, "structure": {"cell": {"a": 11.371, "b": 8.57, "c": 5.498}, "sites": [["Cs", "4c", 0.138, 0.25, 0.0188], ["C", "4c", 0.4265, 0.25, 0.0635], ["C", "8d", 0.1026, 0.6165, 0.7011], ["C", "8d", 0.1498, 0.6675, 0.9252], ["H", "4c", 0.4588, 0.25, 0.8786], ["H", "8d", 0.0904, 0.4975, 0.6394], ["H", "8d", 0.1796, 0.5954, 0.075]], "relaxed_in": "r²SCAN+rVV10", "starting_structure": "a measured one from the Crystallography Open Database"}, "ground_state": {"method": "r²SCAN+rVV10", "program": "dft", "energy_above_hull_meV_per_atom": 49, "magnetic_order": "none"}, "notes_on_the_results": {"notes": ["Of the 1.27 that the ions add to the mean permittivity, 0.41 comes from the vibration at 96 cm⁻¹ (kinetic energy 63% C and 31% Cs), 0.31 from that at 145 cm⁻¹ (63% C and 29% Cs) and 0.18 from that at 84 cm⁻¹ (51% Cs and 45% C). The polar vibrations' mean frequency, weighted by what each adds and taken over inverse squares, is 112 cm⁻¹. That leaves out those under 84 cm⁻¹, which together add only 0.05.", "The lowest optical vibration's kinetic energy is 75% Cs and 23% C, and the highest one's 91% H.", "The structure's symmetry forbids piezoelectricity.", "The remaining notes are on the crystal's structure and ground state.", "Its volume ends 7% smaller than in the measured structure from which it began. The calculation leaves out thermal and zero-point expansion."]}, "run_times": {"this_property": ["r²SCAN+rVV10 finite-difference Γ-point phonons with their ground state (44 atoms, 24 k-points): 4.1 min on 16 vCPUs (Intel Xeon).", "r²SCAN DFPT permittivity and Born charges with their ground state (44 atoms, 24 k-points, further k-points of its own for the field's response): 18 s on 16 vCPUs (AMD EPYC).", "Together these used 70 vCPU-minutes."]}}